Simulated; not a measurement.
{"formula": "C16H24CdN8O8", "space_group": "P-1", "property": "Bader charges", "method": {"name": "r²SCAN+rVV10, with Bader's analysis of the density", "program": "our DFT code", "known_error": "In our tests on over 100 crystals, our DFT code's and VASP's mean charges of an element differed by 0.01 e in the median, and by about 0.3 e at most, in perchlorates, where our DFT code's match a calculation with all the electrons."}, "notes": ["Sites are numbered by element in the order of the structure's list, and are given only where an element's atoms differ by 0.05 e or more.", "A Bader charge is not an oxidation state: in a salt it's usually smaller, and in an alloy it also counts how the atoms share the space.", "Our own script averages the atoms' charges, and gives any maximum of the density on a bond between two like atoms of a non-metal or metalloid to those atoms.", "The remaining notes are on the crystal's structure and ground state.", "In a crystal of molecules, the gap in r²SCAN+rVV10 was typically 35 to 45% narrower than by G₀W₀ in our tests."], "values": {"mean_charges_e": {"Cd": 1.34, "C": 0.7, "O": -1.27, "N": -1.32, "H": 0.34}, "charges_of_unlike_sites_e": {"C1": 0.44, "C2": 0.4, "C3": 0.0, "C4": 1.09, "C5": 1.7, "C6": 0.38, "C7": 1.11, "C8": 0.45, "N1": -1.28, "N2": -1.37, "N3": -1.29, "N4": -1.35, "H1": 0.63, "H2": 0.1, "H3": 0.05, "H4": 0.03, "H5": 0.11, "H6": 0.63, "H7": 0.13, "H8": 0.54, "H9": 0.56, "H10": 0.62, "H11": 0.12, "H12": 0.61}, "mean_basin_volumes_Å3": {"Cd": 15.7, "C": 8.6, "O": 18.1, "N": 14.3, "H": 4.1}}, "structure": {"cell": {"a": 7.541, "b": 7.726, "c": 9.689, "alpha": 93.63, "beta": 95.97, "gamma": 111.38}, "sites": [["Cd", "1a", 0, 0, 0], ["C", "2i", 0.0319, 0.6882, 0.7295], ["C", "2i", 0.1043, 0.4654, 0.3495], ["C", "2i", 0.1024, 0.0273, 0.486], ["C", "2i", 0.2422, 0.347, 0.2027], ["C", "2i", 0.2473, 0.1921, 0.5808], ["C", "2i", 0.3582, 0.6612, 0.9662], ["C", "2i", 0.3791, 0.3164, 0.1217], ["C", "2i", 0.4882, 0.1946, 0.9602], ["O", "2i", 0.0958, 0.8237, 0.1644], ["O", "2i", 0.1961, 0.2809, 0.6707], ["O", "2i", 0.422, 0.2319, 0.5609], ["O", "2i", 0.4558, 0.0337, 0.322], ["N", "2i", 0.0556, 0.2387, 0.1787], ["N", "2i", 0.2764, 0.4849, 0.3059], ["N", "2i", 0.3249, 0.1818, 0.0156], ["N", "2i", 0.4297, 0.5854, 0.8641], ["H", "2i", 0.0039, 0.7881, 0.2318], ["H", "2i", 0.0937, 0.564, 0.4287], ["H", "2i", 0.1151, 0.063, 0.3791], ["H", "2i", 0.1499, 0.9099, 0.4937], ["H", "2i", 0.1848, 0.7497, 0.7264], ["H", "2i", 0.2208, 0.8982, 0.2193], ["H", "2i", 0.2078, 0.6084, 0.9779], ["H", "2i", 0.3511, 0.4724, 0.7909], ["H", "2i", 0.4076, 0.5901, 0.3489], ["H", "2i", 0.4465, 0.1139, 0.4014], ["H", "2i", 0.4862, 0.0989, 0.8737], ["H", "2i", 0.4975, 0.9413, 0.3649]], "relaxed_in": "r²SCAN+rVV10", "starting_structure": "a measured one from the Crystallography Open Database"}, "ground_state": {"method": "r²SCAN+rVV10", "program": "our DFT code", "energy_above_hull_meV_per_atom": 132, "magnetic_order": "none"}, "run_times": {"this_property": ["Our DFT code, r²SCAN+rVV10 single point with Bader charges (57 atoms, 80 k-points): 32 s on 16 vCPUs (AMD EPYC)."]}}